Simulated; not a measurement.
{"formula": "MgZrIn", "space_group": "Amm2", "property": "relaxed structure and formation energy", "method": {"name": "r²SCAN", "program": "dft", "known_error": "On alloys and other crystals with few anions or none in our tests, it missed measured formation enthalpies by 0.05 eV per atom and volumes by 1.5% on average. Its competing phases and elements may have used any of our builds. Put on one zero, their energies agreed within 0.13 meV per atom in nine of ten, but about one magnetic run in fifty ended in another state."}, "notes": ["A learned potential took the relaxation's first steps, and DFT finished it. No distortion of lower symmetry was looked for, except any that an order of spins or orbitals brings, so the crystal may be unstable against one.", "The hull is built from a list of measured and predicted phases of these elements, in the same method. Most of those were relaxed by a learned potential and then loosely by DFT, which in a few left the potential's cell as it was.", "In our tests the cohesive energies of 22 transition metals missed by 0.4 eV per atom on average, and a compound carries its elements' errors in proportion.", "The states at the Fermi level are averaged over about 0.1 eV.", "A label such as Mg1 counts that element's sites, in the structure's order.", "The formation energy is relative to hcp Mg, ω-Zr (lower in r²SCAN than its usual form) and tetragonal In.", "Our list of phases has no other structure of this formula, so none was compared."], "values": {"formation_energy_eV_per_atom": -0.3, "energy_above_hull_meV_per_atom": 21, "cohesive_energy_eV_per_atom": 3.57, "band_gap_eV": 0.0, "states_at_fermi_level_per_eV_per_atom": 0.38, "unenhanced_sommerfeld_coefficient_mJ_per_K2_per_mol_of_atoms": 0.89, "density_g_per_cm3": 5.85, "volume_Å3_per_atom": 21.81, "magnetic_order": "none", "dimensions_of_bonding": 3, "is_polar": true, "nearest_neighbours_Å": {"Mg–In": 2.97, "Zr–In": 3.01}, "neighbours": {"Mg1": "6 In (4 at 3.09 and 2 at 3.20 Å), 2 Mg at 3.15 Å and 4 Zr (2 at 3.16 and 2 at 3.20 Å) [cuboctahedron]", "Mg2": "4 In (2 at 2.97 and 2 at 3.21 Å), 6 Zr (4 at 3.09 and 2 at 3.25 Å) and 2 Mg at 3.15 Å [cuboctahedron]", "Zr1": "6 In (2 at 3.09 and 4 at 3.10 Å), 4 Mg (2 at 3.16 and 2 at 3.25 Å) and 2 Zr at 3.21 Å [cuboctahedron]", "Zr2": "4 In (2 at 3.01 and 2 at 3.17 Å), 6 Mg (4 at 3.09 and 2 at 3.20 Å) and 2 Zr at 3.21 Å [cuboctahedron]", "In1": "4 Mg (2 at 2.97 and 2 at 3.20 Å), 6 Zr (4 at 3.10 and 2 at 3.17 Å) and 2 In at 3.38 Å [cuboctahedron]", "In2": "4 Zr (2 at 3.01 and 2 at 3.09 Å), 6 Mg (4 at 3.09 and 2 at 3.21 Å) and 2 In at 3.38 Å [cuboctahedron]"}, "lowest_mixture_of_other_formulas": [{"formula": "Mg3Zr2In3", "space_group": "Pmmm", "share_of_atoms": 0.444, "formation_energy_eV_per_atom": -0.338, "structure_is_by_analogy": true}, {"formula": "Mg2ZrIn", "space_group": "P4/mmm", "share_of_atoms": 0.333, "formation_energy_eV_per_atom": -0.262, "structure_is_from": "Alexandria"}, {"formula": "Zr5In3", "space_group": "I4/mcm", "share_of_atoms": 0.222, "formation_energy_eV_per_atom": -0.375, "structure_is_by_analogy": true}], "energy_above_that_mixture_meV_per_atom": 21}, "structure": {"cell": {"a": 4.542, "b": 4.192, "c": 13.746}, "sites": [["Mg", "2a", 0, 0, 0], ["Mg", "2a", 0, 0, 0.3287], ["Zr", "2b", 0.5, 0, 0.1594], ["Zr", "2b", 0.5, 0, 0.8364], ["In", "2a", 0, 0, 0.6757], ["In", "2b", 0.5, 0, 0.494]], "relaxed_in": "r²SCAN", "before_relaxation": {"source": "a calculated one from the Open Quantum Materials Database", "space_group": "Amm2", "cell": {"a": 4.545, "b": 4.2, "c": 13.771}, "sites": [["Mg", "2a", 0, 0, 0], ["Mg", "2a", 0, 0, 0.3295], ["Zr", "2b", 0.5, 0, 0.16], ["Zr", "2b", 0.5, 0, 0.8358], ["In", "2a", 0, 0, 0.6756], ["In", "2b", 0.5, 0, 0.494]]}}, "notes_on_the_results": {"notes": ["The relaxed crystal is itself among the listed phases, one from OQMD.", "No lower state came from starting with parallel or opposed spins."]}, "run_times": {"relaxation_and_ground_state": ["The learned potential PET-MAD, first guess at the structure, which DFT may not use (6 atoms): 19 s on 4 vCPUs (AMD EPYC).", "r²SCAN single point, 11 runs: from 9 s (6 atoms, 288 k-points, light settings) to 21 s (12 atoms, 120 k-points, spin-polarised, light settings) on 4 vCPUs (AMD EPYC), summing to 2.9 min.", "r²SCAN single point (12 atoms, 144 k-points, spin-polarised, light settings): 14 s on 16 vCPUs (AMD EPYC).", "r²SCAN relaxation (6 atoms, 270 k-points, 5 steps): 19 s on 4 vCPUs (AMD EPYC).", "r²SCAN single point with band energies (6 atoms, 420 k-points, bands at 301 k-points): 10 s on 16 vCPUs (AMD EPYC).", "Together these used 20 vCPU-minutes."]}}